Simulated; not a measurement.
{"formula": "LaYO2Se", "space_group": "P2_1/m", "property": "Seebeck coefficient against doping and temperature", "of": {"carriers": "holes"}, "method": {"name": "Boltzmann equation at a constant relaxation time, on HSE06's bands with spin–orbit coupling, as our own script fitted them to its levels and r²SCAN's", "program": "The DFT code and BoltzTraP2 26.3.1", "known_error": "In our only tests with gaps over 1 eV in r²SCAN, on three oxides and TiCoSb, whose gaps reach 2.2 eV, it fell short of all 14 measured coefficients, typically by a third."}, "notes": ["BoltzTraP2 interpolated the bands from 374 k-points that symmetry leaves distinct, and misses further points near the edges by about 3 meV.", "Each mass is that of one parabolic band with as many holes and the same conductivity or Seebeck coefficient.", "While one sign of carrier conducts, the coefficient depends on how the relaxation time changes with energy, and not on its length. The second set of values has scattering in proportion to the density of states, which in doped crystals missed measurements by more, nearly always falling short, and sometimes had the wrong sign.", "The highest power factor is sought among the dopings of 10¹⁷ to 10²¹ per cm³ that give the coefficient the carriers' own sign, and leave the Fermi level within 0.5 eV of the gap.", "Doping only moves the Fermi level in the static crystal's bands, which is crude at 10²¹ per cm³. Phonon drag and polarons are left out, and whether the crystal can be so doped or so heated isn't calculated.", "The remaining notes are on the crystal's structure and ground state.", "The gap in r²SCAN is typically 20 to 30% too narrow, by our tests."], "caution": "Some of these results are doubtful; see the notes after them.", "values": {"net_doping_per_cm3": [1e+18, 1e+19, 1e+20, 1e+21], "seebeck_coefficient_microvolt_per_K": {"300 K": [532, 336, 156, 39], "600 K": [627, 429, 237, 78], "900 K": [679, 481, 285, 111]}, "seebeck_coefficient_with_scattering_by_density_of_states_microvolt_per_K": {"300 K": [469, 275, 104, 23], "600 K": [564, 367, 179, 48], "900 K": [621, 423, 230, 71]}, "seebeck_coefficient_by_axis_microvolt_per_K": {"best conducting": {"300 K": [536, 339, 159, 44], "600 K": [632, 435, 243, 85], "900 K": [686, 488, 293, 117]}, "second": {"300 K": [524, 328, 146, 7], "600 K": [606, 408, 214, 29], "900 K": [642, 444, 247, 51]}, "third": {"300 K": [509, 313, 132, -7], "600 K": [585, 387, 192, 18], "900 K": [627, 428, 232, 56]}}, "conductivity_over_relaxation_time_1e18_per_ohm_m_s": {"300 K": [0.036, 0.36, 3.5, 26], "600 K": [0.032, 0.32, 3.1, 24], "900 K": [0.028, 0.28, 2.7, 23]}, "conductivity_over_relaxation_time_by_axis_1e18_per_ohm_m_s": {"best conducting": {"300 K": [0.085, 0.85, 8.4, 67], "600 K": [0.078, 0.78, 7.7, 64], "900 K": [0.071, 0.71, 7.0, 61]}, "second": {"300 K": [0.016, 0.16, 1.5, 8.3], "600 K": [0.013, 0.13, 1.2, 6.8], "900 K": [0.0099, 0.098, 0.94, 5.6]}, "third": {"300 K": [0.006, 0.059, 0.52, 1.7], "600 K": [0.0041, 0.041, 0.37, 1.5], "900 K": [0.0029, 0.029, 0.27, 1.4]}}, "fermi_level_below_the_valence_band_top_eV": {"300 K": [-0.09, -0.03, 0.05, 0.22], "600 K": [-0.25, -0.13, 0.0, 0.21], "900 K": [-0.43, -0.25, -0.06, 0.19]}, "conductivity_mass_in_electron_masses": {"300 K": [0.79, 0.79, 0.81, 1.1], "600 K": [0.89, 0.89, 0.91, 1.2], "900 K": [1.0, 1.0, 1.0, 1.2]}, "seebeck_mass_in_electron_masses": {"300 K": [1.4, 1.4, 1.4, 1.3], "600 K": [1.4, 1.4, 1.4, 1.4], "900 K": [1.4, 1.4, 1.4, 1.4]}, "highest_power_factor_over_relaxation_time_1e10_W_per_m_K2_s": {"300 K": 8.6, "600 K": 21, "900 K": 31}, "doping_at_that_power_factor_per_cm3": {"300 K": 1e+20, "600 K": 3e+20, "900 K": 5e+20}, "seebeck_coefficient_at_that_power_factor_microvolt_per_K": {"300 K": 131, "600 K": 153, "900 K": 164}, "gap_of_these_bands_eV": 3.38}, "structure": {"cell": {"a": 6.674, "b": 4.107, "c": 7.815, "beta": 108.38}, "sites": [["La", "2e", 0.1919, 0.25, 0.4282], ["Y", "2e", 0.1709, 0.25, 0.9204], ["O", "2e", 0.9855, 0.25, 0.6299], ["O", "2e", 0.9853, 0.25, 0.1117], ["Se", "2e", 0.549, 0.25, 0.2466]], "relaxed_in": "r²SCAN", "starting_structure": "a calculated one from the Alexandria database"}, "ground_state": {"method": "r²SCAN", "program": "dft", "energy_above_hull_meV_per_atom": 16, "magnetic_order": "none"}, "notes_on_the_results": {"notes": ["The bands are r²SCAN's, corrected by a fit to HSE06's own levels at 55 k-points. Near the edges the fit misses a point that is left out of it by about 10 meV, on average.", "The bands have a gap of 3.38 eV, against a gap of 2.87 eV in r²SCAN with spin–orbit coupling. HSE06 places f bands only roughly, so these results would be unreliable if the narrow f bands of La lay near a band edge, which this calculation doesn't tell.", "Within 0.3 eV of their top, the valence bands have maxima at the zone-boundary point k = (0.5, 0, −0.5) (one valley) and at the zone-boundary point k = (0.5, 0, 0) (one valley, 0.26 eV lower). Here k is in the reciprocal axes of the conventional cell. Valleys with a barrier of under 15 meV between them count as one.", "The values without an axis are for grains of all orientations side by side. In so low a symmetry the axes are the conductivity's principal ones, which are found anew at each doping and temperature. It can conduct under 5% as well along the third as it does at best, so the coefficient there is of little use."]}, "run_times": {"this_property": ["r²SCAN+SOC single point with band energies, 7 runs (10 atoms, 50 k-points): from 8 s (bands at 11 k-points) to 34 s (bands at 97 k-points) on 16 vCPUs, summing to 2.3 min.", "Gaussian-process model of a hybrid's correction to the bands, 4 runs: 1 to 2 s each on 4 vCPUs (Intel Xeon), summing to 5 s.", "HSE06+SOC single point with band energies, 3 runs (10 atoms, 24 k-points, light settings): from 70 s to 78 s (both of those: bands at 13 k-points) on 16 vCPUs (AMD EPYC), summing to 3.7 min.", "BoltzTraP2, band interpolation and Boltzmann transport (10 atoms, 8 bands, 374 irreducible k-points): 7 s on 4 vCPUs (AMD EPYC).", "BoltzTraP2, band interpolation and search for valleys (10 atoms, 8 bands, 374 irreducible k-points): 5 s on 4 vCPUs (AMD EPYC).", "Together these used 97 vCPU-minutes."]}}